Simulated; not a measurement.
{"formula": "PdIn", "space_group": "C2/m", "property": "orbital make-up of the electronic states", "method": {"name": "r²SCAN, with Löwdin's projections of the states", "program": "our DFT code", "known_error": "In our tests on 61 crystals, our DFT code and VASP agreed within 0.05 eV on a centre and 1 point on a share nine times in ten, but another choice of orbitals often changes a share by 10 to 60% of itself, and typically moves a centre by 0.1 eV, or by 0.3 for an early metal's d and 0.7 for a metal's p."}, "notes": ["Our DFT code projects the states on free atoms' orbitals, made orthogonal by Löwdin's method, and our own script averages over energy, so counts and shares are approximate.", "A shell's centre is the mean energy of the middle 80% of its filled states, over all its element's atoms, and its marks are the means around their 10% and 90% points. Its count includes its share of the bonds, so a formally empty shell has one too.", "Energies are from the Fermi level, and states are counted down to −12 eV, or −17 for In 5s and In 5p. A shell may have gaps between its marks, so its centre is a mean and needn't be a level. Weight in a distant band can pull a mark far out, and the centre too.", "Densities of states are of both spins, and are converged to about 5%, except beside narrow peaks and in dips. Those at the Fermi level are averaged over about 0.1 eV, so beside a steep edge they take in its tail.", "The rest of the states lies in shells that aren't named, such as most elements' outer s, or in no orbital, as between the atoms. Most metals' empty p shells aren't projected on, so their neighbours' counts and shares take in part of that weight.", "These states are calculated without spin–orbit coupling, which would split In 5p."], "structure": {"cell": {"a": 13.179, "b": 4.425, "c": 7.583, "beta": 122.38}, "sites": [["Pd", "2a", 0, 0, 0], ["Pd", "4i", 0.1065, 0, 0.4467], ["Pd", "4i", 0.2594, 0, 0.2695], ["In", "2d", 0, 0.5, 0.5], ["In", "4i", 0.1499, 0, 0.8493], ["In", "4i", 0.372, 0, 0.7567]], "relaxed_in": "r²SCAN", "starting_structure": "a calculated one from the Alexandria database"}, "values": {"filled_shells": {"Pd 4d": {"electrons_per_atom": 9.3, "centre_eV": -3.14, "lower_mark_eV": -4.7, "upper_mark_eV": -1.8}, "In 5s": {"electrons_per_atom": 1.1, "centre_eV": -5.88, "lower_mark_eV": -8.4, "upper_mark_eV": -1.5}, "In 5p": {"electrons_per_atom": 1.9, "centre_eV": -3.42, "lower_mark_eV": -7.2, "upper_mark_eV": -0.5}}, "states_at_the_fermi_level_per_eV_per_atom": 0.34, "mean_states_per_eV_per_atom_in_ranges_from_the_fermi_level": {"−1.5 to 0 eV": 0.41, "−0.3 to 0 eV": 0.37, "0 to 0.3 eV": 0.34, "0 to 1.5 eV": 0.29}, "shares_at_the_fermi_level_percent": {"In 5p": 52, "Pd 4d": 32, "In 5s": 9, "the rest": 7}, "states_at_the_fermi_level_per_eV_per_atom_of_its_element": {"Pd 4d": 0.22, "In 5s": 0.065, "In 5p": 0.36}}, "ground_state": {"method": "r²SCAN", "program": "our DFT code", "energy_above_hull_meV_per_atom": 3, "magnetic_order": "none"}, "notes_on_the_results": {"notes": ["Within 1.5 eV of the Fermi level the density of states, per eV and atom and averaged over about 0.1 eV, is highest (0.56) at the lower end of that range. Within 1.5 eV of the Fermi level it is lowest (0.24) at the upper end of that range."]}, "run_times": {"this_property": ["Our DFT code, r²SCAN single point with density of states (10 atoms, 9×9×9 k-mesh, 17×17×17 k-mesh for the density of states): 2.8 min on 16 vCPUs (Intel Xeon)."]}}